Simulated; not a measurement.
{"formula": "TaO(PO4)", "space_group": "P4/n", "property": "Bader charges", "method": {"name": "r²SCAN, with Bader's analysis of the density", "program": "our DFT code", "known_error": "In our tests on over 100 crystals, our DFT code's and VASP's mean charges of an element differed by 0.01 e in the median, and by about 0.3 e at most, in perchlorates, where our DFT code's match a calculation with all the electrons."}, "notes": ["Sites are numbered by element in the order of the structure's list, and are given only where an element's atoms differ by 0.05 e or more.", "A Bader charge is not an oxidation state: in a salt it's usually smaller, and in an alloy it also counts how the atoms share the space.", "Our own script averages the atoms' charges, and gives any maximum of the density on a bond between two like atoms of a non-metal or metalloid to those atoms.", "The values leave out spin–orbit coupling.", "The remaining notes are on the crystal's structure and ground state.", "In a wide-gap oxide of Ti, V, Nb, Ta, Mo or W, the gap in r²SCAN is typically 0 to 15% below the measured edge of absorption, by our tests."], "caution": "The crystal's structure or ground state is in some doubt; see the notes after the results.", "structure": {"origin_choice": 2, "cell": {"a": 6.447, "c": 3.998}, "sites": [["Ta", "2c", 0.25, 0.25, 0.2677], ["P", "2a", 0.25, 0.75, 0], ["O", "2c", 0.25, 0.25, 0.7206], ["O", "8g", 0.0557, 0.738, 0.7821]], "relaxed_in": "r²SCAN", "starting_structure": "a calculated one from the Materials Project"}, "values": {"mean_charges_e": {"Ta": 3.11, "P": 3.94, "O": -1.41}, "charges_of_unlike_sites_e": {"O1": -1.16, "O2": -1.47}, "mean_basin_volumes_Å3": {"Ta": 9.2, "P": 2.6, "O": 14.3}}, "ground_state": {"method": "r²SCAN", "program": "our DFT code", "energy_above_hull_meV_per_atom": 20, "magnetic_order": "none"}, "notes_on_the_results": {"notes": ["The remaining notes are on the crystal's structure and ground state.", "The crystal lies 20 meV per atom above another structure of this formula, one from the Materials Project in space group Pnma."]}, "run_times": {"this_property": ["Our DFT code, r²SCAN single point with Bader charges (14 atoms, 216 k-points): 30 s on 4 vCPUs (AMD EPYC)."]}}